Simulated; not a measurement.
{"formula": "Pd6InGe", "space_group": "P4/mmm", "property": "relaxed structure and formation energy", "method": {"name": "r²SCAN", "program": "dft", "known_error": "On alloys and other crystals with few anions or none in our tests, it missed measured formation enthalpies by 0.05 eV per atom and volumes by 1.5% on average. Its competing phases and elements may have used any of our builds. Put on one zero, their energies agreed within 0.13 meV per atom in nine of ten, but about one magnetic run in fifty ended in another state."}, "notes": ["A learned potential took the relaxation's first steps, and DFT finished it. No distortion of lower symmetry was looked for, except any that an order of spins or orbitals brings, so the crystal may be unstable against one.", "The hull is built from a list of measured and predicted phases of these elements, in the same method. Most of those were relaxed by a learned potential and then loosely by DFT, which in a few left the potential's cell as it was.", "In our tests the cohesive energies of 22 transition metals missed by 0.4 eV per atom on average, and a compound carries its elements' errors in proportion.", "The states at the Fermi level are averaged over about 0.1 eV.", "A label such as Pd1 counts that element's sites, in the structure's order.", "The formation energy is relative to fcc Pd (ferromagnetic in r²SCAN, unlike the real metal; the moments lower that metal by about 10 meV per Pd atom), tetragonal In and diamond Ge.", "Our list of phases has no other structure of this formula, so none was compared."], "values": {"formation_energy_eV_per_atom": -0.409, "energy_above_hull_meV_per_atom": 62, "cohesive_energy_eV_per_atom": 4.27, "band_gap_eV": 0.0, "states_at_fermi_level_per_eV_per_atom": 0.67, "unenhanced_sommerfeld_coefficient_mJ_per_K2_per_mol_of_atoms": 1.58, "density_g_per_cm3": 11.14, "volume_Å3_per_atom": 15.39, "magnetic_order": "none", "dimensions_of_bonding": 3, "is_polar": false, "nearest_neighbours_Å": {"Pd–Ge": 2.73, "Pd–Pd": 2.73, "Pd–In": 2.8}, "neighbours": {"Pd1": "4 In at 2.80 Å and 8 Pd at 2.85 Å [cuboctahedron]", "Pd2": "8 Pd at 2.73 Å and 4 Ge at 2.80 Å [cuboctahedron]", "Pd3": "8 Pd (2 at 2.73, 4 at 2.80 and 2 at 2.85 Å), 2 Ge at 2.73 Å and 2 In at 2.85 Å [cuboctahedron]", "In": "12 Pd (4 at 2.80 and 8 at 2.85 Å) [cuboctahedron]", "Ge": "12 Pd (8 at 2.73 and 4 at 2.80 Å) [cuboctahedron]"}, "shortest_distances_of_other_pairs_Å": {"In–Ge": 3.92, "In–In": 3.96, "Ge–Ge": 3.96}, "lowest_mixture_of_other_formulas": [{"formula": "Pd3Ge", "space_group": "Pnma", "share_of_atoms": 0.5, "formation_energy_eV_per_atom": -0.439, "structure_is_by_analogy": true}, {"formula": "Pd3In", "space_group": "I4/mmm", "share_of_atoms": 0.5, "formation_energy_eV_per_atom": -0.503, "structure_is_from": "the Materials Project"}], "energy_above_that_mixture_meV_per_atom": 62}, "structure": {"cell": {"a": 3.962, "c": 7.842}, "sites": [["Pd", "1a", 0, 0, 0], ["Pd", "1b", 0, 0, 0.5], ["Pd", "4i", 0, 0.5, 0.2606], ["In", "1c", 0.5, 0.5, 0], ["Ge", "1d", 0.5, 0.5, 0.5]], "relaxed_in": "r²SCAN", "before_relaxation": {"source": "a calculated one from the Alexandria database", "space_group": "P4/mmm", "cell": {"a": 3.992, "c": 7.942}, "sites": [["Pd", "1a", 0, 0, 0], ["Pd", "1b", 0, 0, 0.5], ["Pd", "4i", 0, 0.5, 0.2603], ["In", "1c", 0.5, 0.5, 0], ["Ge", "1d", 0.5, 0.5, 0.5]]}}, "notes_on_the_results": {"notes": ["No lower state came from starting with parallel spins."]}, "run_times": {"relaxation_and_ground_state": ["The learned potential PET-MAD, first guess at the structure, which DFT may not use (8 atoms): 12 s on 4 vCPUs (AMD EPYC).", "r²SCAN single point, 5 runs (8 atoms): from 8 s (64 k-points, spin-polarised) to 16 s (294 k-points, spin-polarised, light settings) on 4 vCPUs (AMD EPYC), summing to 60 s.", "r²SCAN relaxation (8 atoms, 294 k-points, 6 steps): 17 s on 4 vCPUs (AMD EPYC).", "r²SCAN single point with band energies (8 atoms, 384 k-points, bands at 186 k-points): 20 s on 4 vCPUs (AMD EPYC).", "Together these used 7.3 vCPU-minutes."]}}